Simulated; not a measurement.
{"formula": "C12H9BrClN3O3", "space_group": "Cc", "property": "refractive index and optical absorption", "method": {"name": "r²SCAN+rVV10 by independent particles, moved to HSE06's gap, without excitons, local fields, phonons or spin–orbit coupling", "program": "dft", "known_error": "In our tests on three crystals of molecules or rare-gas atoms the refractive index was 6 to 9% too high, partly because their relaxed cells are denser than the measured ones."}, "notes": ["Local fields, which are strong in a molecule or a molecular ion, would lower the index most along its bonds, and can halve the birefringence, though they hardly changed a carbonate's.", "The onsets rest on HSE06's gap, which is too narrow in such crystals, and leave out excitons, which lower a real edge and so take back much of that error, or reverse it. In our two tests, that gap lay 0.3 and 0.4 eV above the measured edge of absorption.", "The remaining notes are on the crystal's structure and ground state.", "In a crystal of molecules, the gap in r²SCAN+rVV10 was typically 35 to 45% narrower than by G₀W₀ in our tests."], "values": {"refractive_index_at_long_wavelengths": 1.85, "electronic_permittivity": 3.42, "refractive_index_at_589_nm": 1.93, "refractive_index_at_589_nm_by_polarisation": {"at 12° from c": 1.77, "along b": 1.83, "at 41° from a": 2.16}, "birefringence_at_long_wavelengths": 0.305, "birefringence_at_589_nm": 0.39, "abbe_number": 13, "onset_of_direct_absorption_at_1_per_μm_eV": 3.36, "onset_above_band_gap_eV": 0.01, "onset_of_direct_absorption_at_10_per_μm_eV": 3.4, "direct_absorption_at_589_nm_per_μm": 0, "efficiency_of_an_ideal_solar_cell_0.5_μm_thick_by_direct_absorption_percent": 1.9}, "structure": {"cell": {"a": 8.317, "b": 23.512, "c": 7.231, "beta": 118.94}, "sites": [["C", "4a", 0, 0.0026, 0], ["C", "4a", 0.0217, 0.0622, 0.018], ["C", "4a", 0.0365, 0.3341, 0.7531], ["C", "4a", 0.1847, 0.313, 0.9343], ["C", "4a", 0.1839, 0.4878, 0.2314], ["C", "4a", 0.1971, 0.0904, 0.162], ["C", "4a", 0.2018, 0.4289, 0.2449], ["C", "4a", 0.2039, 0.1556, 0.1413], ["C", "4a", 0.3257, 0.2221, 0.5504], ["C", "4a", 0.3333, 0.4782, 0.8583], ["C", "4a", 0.368, 0.4046, 0.386], ["C", "4a", 0.4499, 0.2028, 0.4712], ["H", "4a", 0.0538, 0.4932, 0.6208], ["H", "4a", 0.0857, 0.4026, 0.1423], ["H", "4a", 0.111, 0.1762, 0.1872], ["H", "4a", 0.1611, 0.1678, 0.9783], ["H", "4a", 0.2339, 0.2551, 0.4465], ["H", "4a", 0.2404, 0.1878, 0.5571], ["H", "4a", 0.3234, 0.4323, 0.8475], ["H", "4a", 0.3779, 0.3586, 0.3935], ["H", "4a", 0.4077, 0.2397, 0.7078], ["O", "4a", 0.3339, 0.0659, 0.2911], ["O", "4a", 0.4113, 0.3359, 0.8577], ["O", "4a", 0.4853, 0.2933, 0.156], ["N", "4a", 0.1289, 0.2903, 0.0669], ["N", "4a", 0.3708, 0.314, 0.9858], ["N", "4a", 0.3875, 0.1761, 0.2783], ["Br", "4a", 0.0181, 0.3665, 0.5121], ["Cl", "4a", 0.1767, 0.0443, 0.6478]], "relaxed_in": "r²SCAN+rVV10", "starting_structure": "a measured one from the Crystallography Open Database"}, "ground_state": {"method": "r²SCAN+rVV10", "program": "dft", "energy_above_hull_meV_per_atom": 416, "magnetic_order": "none"}, "notes_on_the_results": {"notes": ["Every transition is moved up by 0.82 eV, which makes the least direct gap 3.36 eV, as in HSE06. That is also its band gap.", "The transition across r²SCAN+rVV10's least direct gap, at Γ, is weak: its Kane energy 2|p|²/m is 0.41 eV, as a mean over polarisations. The first transition at that point whose mean Kane energy is 1 eV or more lies 1.55 eV higher. But absorption is strong just above that gap, so the transition across the least direct gap doesn't describe the edge.", "Some polarisation reaches 1 per μm at 3.36 eV, and at 3.51 eV all of them do, a spread of 0.14 eV. The first polarisation lies nearly perpendicular to the bc plane and the last at 5° from c, 89° apart.", "Up to 10 eV, the mean ε₂, smoothed by 0.1 eV, has 8 peaks, of which the lowest in energy and the most prominent are 2.3 at 3.6 eV, 4.2 at 5.1 eV, 3.3 at 6.2 eV and 2.2 at 7.7 eV.", "The remaining notes are on the crystal's structure and ground state.", "Its volume ends 6% smaller than in the measured structure from which it began. The calculation leaves out thermal and zero-point expansion."]}, "run_times": {"this_property": ["HSE06 single point with band energies (58 atoms, 15 k-points, bands at 5 k-points): 97 s on 32 vCPUs (Intel Xeon).", "r²SCAN+rVV10 single point with independent-particle optics (58 atoms, 32 k-points, 250 bands, k·p interpolation between the k-points): 89 s on 16 vCPUs (Intel Xeon).", "r²SCAN+rVV10 single point with independent-particle optics (58 atoms, 32 k-points, 1 k-point for the optics, 83 empty bands): 37 s on 16 vCPUs (AMD EPYC).", "Together these used 85 vCPU-minutes."]}}